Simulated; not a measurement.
{"formula": "Bi2Ge3O9", "space_group": "P6_3/m", "property": "point defect", "of": {"defect": "interstitial H"}, "method": {"name": "HSE06 supercell at one k-point, with the atoms held where r²SCAN left them after a search in PBEsol, and corrected for its size", "program": "VASP 6.6.1, with our DFT code for the band gap and the permittivities, and pydefect 0.10.1 for the correction", "known_error": "Hydrogen's levels were 0.09 eV from measured ones on average in eight semiconductors, though in wide gaps it came out deep where a shallow state is also seen."}, "notes": ["Charges from +1 to −1 were calculated, in a supercell of 84 atoms whose images lie 9.9 Å apart. There, at one mean-value k-point, away from Γ, VASP relaxed eleven defect structures with PBEsol, and then, with r²SCAN, the best at each charge that the defect held. A relaxation stops, often at its first step in the second functional, once it is predicted to gain under 4 meV more in the first or 8 meV in the second, and that gain is counted. One that runs out of steps may have up to 50 meV left. The size correction (after Kumagai and Oba) uses a static permittivity of 8.5 to 11.9 by axis.", "Only its likeliest places were calculated, so a lower one may have been missed. Only the nearest neighbours are listed, so longer bonds may be left out.", "In such a compound of Bi, HSE06's gap may be too wide as well as too narrow, and the levels' depths err with it.", "The remaining notes are on the crystal's structure and ground state.", "With spin–orbit coupling a gap in r²SCAN is usually too narrow, so it needn't be nearer the real one than the gap without."], "values": {"host_band_gap_eV": 4.53, "stable_charges": [1, -1], "transition_levels": [{"charges": "+1/-1", "above_valence_band_eV": 3.45, "below_conduction_band_eV": 1.08}]}, "structure": {"cell": {"a": 7.001, "c": 9.904}, "sites": [["Bi", "4f", "1/3", "2/3", 0.0265], ["Ge", "6h", 0.2915, 0.0745, 0.25], ["O", "6h", 0.0662, 0.7999, 0.25], ["O", "12i", 0.0787, 0.6507, 0.603]], "relaxed_in": "r²SCAN", "starting_structure": "a measured one from the Crystallography Open Database"}, "ground_state": {"method": "r²SCAN", "program": "our DFT code", "energy_above_hull_meV_per_atom": 21, "magnetic_order": "none"}, "notes_on_the_results": {"notes": ["VASP then ran HSE06 on four of the defect's structures and on the perfect cell, with the atoms held. Those are the states that were stable in r²SCAN or might become so, and the hybrid hasn't tested any other charge. The valence-band top is the perfect cell's highest level, moved by r²SCAN's step from its k-point to the true top, and the gap of 4.5 eV is HSE06's by our DFT code. These values leave out spin–orbit coupling, which narrows the ground state's gap by 0.15 eV.", "As the Fermi level rises through the gap, the defect's charge goes from +1 to −1. (+1/−1) lies 3.45 eV above the valence-band top and 1.08 eV below the conduction-band bottom. It takes more than one electron at once (negative U), and there the charge 0 lies 0.78 eV higher.", "Counting from the valence-band top, the study from r²SCAN's energies, in the same gap, has (+1/−1) at 3.30 eV.", "At a charge of +1, it has 1 O at 0.99 Å. At a charge of −1, it has 1 Ge at 1.60 Å.", "The remaining notes are on the crystal's structure and ground state.", "Without spin–orbit coupling, a wide gap in r²SCAN of an oxide of Bi is typically within about 10% of the measured edge of absorption."]}, "run_times": {"this_property": ["Our DFT code, r²SCAN single point, 2 runs (28 atoms): 14 s (48 k-points) and 19 s (108 k-points) on 4 vCPUs.", "Our DFT code, HSE06 single point (28 atoms, 18 k-points): 51 s on 16 vCPUs (AMD EPYC).", "Our DFT code, r²SCAN single point with band energies (28 atoms, 48 k-points, bands at 4 k-points): 9 s on 4 vCPUs (Intel Xeon 6975P-C).", "Our DFT code, r²SCAN DFPT Γ-point phonons, permittivity and Born charges with their ground state (28 atoms, 48 k-points, 48-point k-mesh for the density and further k-points of its own for the field's response): 2.8 min on 4 vCPUs (AMD EPYC 9R05).", "pydefect, finite-size charge corrections, 17 runs: 2 to 7 s each on 4 vCPUs (AMD EPYC), summing to 55 s.", "Its runs, timed or not, include those on the perfect crystal, and the semilocal search for the defect's structures."]}}